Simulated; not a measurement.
{"formula": "Ca3SiO", "space_group": "Pnma", "property": "point defect", "of": {"defect": "V on Ca's site", "site": ["Ca", "4c", -0.0016, 0.25, 0.035]}, "method": {"name": "r²SCAN supercell at one k-point, searched from several starting structures in PBEsol, corrected for its size, and set against HSE06's band edges", "program": "VASP 6.6.1, with our DFT code for the band edges and the permittivity, and pydefect 0.10.1 for the correction", "known_error": "Twenty-nine levels of Ti to Cu, nearly all in tetrahedral semiconductors, were 0.2 eV from measured ones on average, but both in gaps of over 3.5 eV were 0.8 too high; formation energies were 0.5 eV off for Schottky and Frenkel pairs, nearly all in halides, and a like calculation of neutral oxygen vacancies was 0.8 eV off."}, "notes": ["Where V has a partly filled d or f shell, its levels are less sure, since r²SCAN misplaces such a shell.", "O₂ is taken as no richer than at 1000 K and 1 bar, and all else is at 0 K."], "caution": "Some of these results are doubtful; see the notes after them.", "values": {"host_band_gap_eV": 0.61, "stable_charges": [0], "transition_levels": [], "formation_energy_with_fermi_level_at_valence_band_top_eV": {"+1": 2.23, "0": 1.96, "-1": 2.87}, "formation_energy_with_fermi_level_in_mid_gap_eV": 1.96, "growth_for_these_energies": {"favours_the_defect": "most", "chemical_potentials_from_elements_at_0_K_eV": {"V": -0.28, "Ca": -0.29}, "in_equilibrium_with": ["solid CaO from the Materials Project", "solid V₃Si from the Materials Project", "solid V₅Si₃ from the Materials Project"]}, "unpaired_electrons": {"0": 3}}, "structure": {"cell": {"a": 6.638, "b": 9.396, "c": 6.656}, "sites": [["Ca", "4c", -0.0016, 0.25, 0.035], ["Ca", "8d", 0.2366, 0.5177, 0.2634], ["Si", "4c", 0.0055, 0.25, 0.5009], ["O", "4a", 0, 0, 0]], "relaxed_in": "r²SCAN", "starting_structure": "a measured one from the Crystallography Open Database"}, "ground_state": {"method": "r²SCAN", "program": "our DFT code", "energy_above_hull_meV_per_atom": 0, "magnetic_order": "none"}, "notes_on_the_results": {"notes": ["Charges from +3 to −1 were calculated, in a supercell of 80 atoms whose images lie 13.3 Å apart. There, at one mean-value k-point, away from Γ, VASP relaxed 28 defect structures with PBEsol, and then, with r²SCAN, the best at each charge that the defect held. A relaxation stops, often at its first step in the second functional, once it is predicted to gain under 4 meV more in the first or 8 meV in the second, and that gain is counted. One that runs out of steps may have up to 50 meV left. The size correction (after Kumagai and Oba) uses a static permittivity of 28 to 32 by axis, from our DFT code's perturbation theory with r²SCAN. That functional gives this crystal a direct gap of only 0.33 eV, so the permittivity is a rough one, from a coarse k-mesh that avoids the points of high symmetry. Of two sites it is on the one that is lowest at a charge of +3, by 0.07 eV in PBEsol. Its other charges were started only there, and on another site its levels may differ.", "Aligned by the mean electrostatic potential, HSE06's valence-band top lies 0.17 eV below r²SCAN's, and its conduction-band bottom 0.11 eV above r²SCAN's, whose gap is 0.33 eV with the supercell's settings. Unless it is said below, a deep level stays put while those edges move, so its depth changes by that edge's shift.", "The defect is neutral at every Fermi level, with no level in the gap. No positive state was found to be stable in the gap (though the crossing (+1/0) lies only 0.28 eV inside the valence band). No negative state was found to be stable in the gap (though the crossing (0/−1) lies only 0.29 eV inside the conduction band).", "At a charge of 0, with three unpaired electrons and 94% of the atoms' spin on one V, it has 2 O at 2.24 Å and 2 Si at 3.05 to 3.15 Å, where Ca had 2 O at 2.36 Å and 2 Si at 3.10 to 3.28 Å.", "With the Fermi level at the valence-band top, the formation energy is 3.54 eV at a charge of +3. By these runs that charge is never stable, and in a larger cell the defect may not keep it.", "At a charge of +1 and −1, where it isn't stable, the last carriers may be the band's own, which only so small a cell holds near the defect. Only the nearest neighbours are listed, so longer bonds may be left out.", "The remaining notes are on the crystal's structure and ground state.", "In r²SCAN, a gap as narrow as this crystal's is often half the real one, or less."]}, "run_times": {"this_property": ["Our DFT code, r²SCAN single point (20 atoms, 24 k-points): 11 s on 4 vCPUs (AMD EPYC).", "Our DFT code, HSE06 single point (20 atoms, 32 k-points): 1.8 min on 16 vCPUs (AMD EPYC).", "Our DFT code, r²SCAN single point with band energies (20 atoms, 54 k-points, bands at 4 k-points): 20 s on 4 vCPUs (AMD EPYC).", "Our DFT code, r²SCAN DFPT permittivity and Born charges with their ground state (20 atoms, 24 k-points): 2.4 min on 16 vCPUs (AMD EPYC).", "Our DFT code, r²SCAN DFPT Γ-point phonons with their ground state (20 atoms, 24 k-points): 23 min on 16 vCPUs (AMD EPYC).", "pydefect, finite-size charge corrections, 28 runs: 2 to 3 s each on 4 vCPUs, summing to 69 s.", "Its runs, timed or not, include those on the perfect crystal, and any on an element, but not those behind its hull of competing phases."]}}